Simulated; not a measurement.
{"formula": "Pd2Ge", "space_group": "P-62m", "property": "an error bar on a formation energy", "method": {"name": "BEEF-vdW's ensemble, starting from the crystal as relaxed in r²SCAN", "program": "VASP 6.6.1", "settings": {"compare": "elements"}, "run_in": "BEEF-vdW", "as_run": ["Energies in BEEF-vdW, by VASP. Each spread is one standard deviation over its ensemble of functionals, with the structures and densities held.", "The crystal was relaxed again in BEEF-vdW, without spin, as its ground state had no moments, and its volume grew by 4.6%."], "by_quantity": ["formation energy: BEEF-vdW, with its ensemble's spread"], "in_general": "The crystal, its elements and competing phases are relaxed in BEEF-vdW, which has an ensemble of variants (Wellendorff et al., 2012). All variants are GGAs with the same dispersion, so their spread misses shared errors. Of our 124 nonmagnetic compounds, 65% had a measured enthalpy within one spread. BEEF-vdW's formation enthalpies averaged 0.18 eV per atom too shallow for insulators, 0.12 for carbides, nitrides and borides, and about right for intermetallics. VASP gives the energies, their parts, forces and stresses, and ASE makes the ensemble's members from the parts. Our own scripts step the structures to their minima, take differences between phases, and work out the members' spread and shares."}, "notes": ["Energies in BEEF-vdW, by VASP. Each spread is one standard deviation over its ensemble of functionals, with the structures and densities held.", "It wasn't set against any competing phase."], "structure": {"cell": {"a": 6.671, "c": 3.514}, "sites": [["Pd", "3f", 0.3931, 0, 0], ["Pd", "3g", 0.733, 0, 0.5], ["Ge", "1a", 0, 0, 0], ["Ge", "2d", "1/3", "2/3", 0.5]], "relaxed_in": "r²SCAN", "starting_structure": "a calculated one from the Materials Project"}, "values": {"formation_energy_in_BEEF-vdW_in_eV_per_atom": -0.495, "spread_of_the_formation_energy_over_BEEF-vdW's_ensemble_in_eV_per_atom": 0.117}, "notes_on_the_results": {"notes": ["The crystal was relaxed again in BEEF-vdW, without spin, as its ground state had no moments, and its volume grew by 4.6%.", "Formation energy: −0.495 eV per atom, with a spread of 0.117, from fcc Pd (space group Fm-3m, ferromagnetic in BEEF-vdW, unlike the real metal) and Ge (space group Fd-3m)."], "on_the_method": {"uncertainty_of_the_calculation": {"formation energy": "0.12 eV per atom"}}}, "run_times": {"this_calculation": ["VASP, BEEF-vdW single point, 2 runs (9 atoms): 41 s (54 k-points, light settings) and 2.0 min (396 k-points) on 16 vCPUs (AMD EPYC).", "The learned potential PET-OMat, finite-difference Hessian to precondition DFT's relaxation, 2 runs (9 atoms): 10 to 11 s each on 4 vCPUs (AMD EPYC).", "VASP, BEEF-vdW relaxation, 2 runs (9 atoms, 4 steps): 6.5 min (225 k-points) and 11 min (396 k-points) on 16 vCPUs.", "VASP, BEEF-vdW single point with its error ensemble, 3 runs: from 20 s (2 atoms, 13×13×13 k-mesh) to 3.4 min (9 atoms, 396 k-points) on 16 vCPUs, summing to 4.5 min.", "Together these used 6.6 vCPU-hours."]}}